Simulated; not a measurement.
{"formula": "Sr2CuAs2", "space_group": "C2/m", "property": "Bader charges", "method": {"name": "r²SCAN+rVV10, with Bader's analysis of the density", "program": "our DFT code", "known_error": "In our tests on over 100 crystals, our DFT code's and VASP's mean charges of an element differed by 0.01 e in the median, and by about 0.3 e at most, in perchlorates, where our DFT code's match a calculation with all the electrons."}, "notes": ["Sites are numbered by element in the order of the structure's list, and are given only where an element's atoms differ by 0.05 e or more.", "A Bader charge is not an oxidation state: in a salt it's usually smaller, and in an alloy it also counts how the atoms share the space.", "Our own script averages the atoms' charges, and gives any maximum of the density on a bond between two like atoms of a non-metal or metalloid to those atoms.", "Electrons between the atoms, as in an electride, count as an atom's unless the density has a maximum there."], "caution": "The crystal's structure or ground state is in some doubt; see the notes after the results.", "values": {"mean_charges_e": {"Sr": 1.39, "Cu": -0.14, "As": -1.32}, "charges_of_unlike_sites_e": {"As1": -0.98, "As2": -1.66}, "mean_basin_volumes_Å3": {"Sr": 19.7, "Cu": 18.4, "As": 32.7}}, "structure": {"cell": {"a": 11.36, "b": 4.243, "c": 10.892, "beta": 110.12}, "sites": [["Sr", "4i", 0.0869, 0, 0.4065], ["Sr", "4i", 0.3059, 0, 0.856], ["Cu", "4i", 0.423, 0, 0.178], ["As", "4i", 0.046, 0, 0.9091], ["As", "4i", 0.3436, 0, 0.3543]], "relaxed_in": "r²SCAN+rVV10", "starting_structure": "a calculated one from the Alexandria database"}, "ground_state": {"method": "r²SCAN+rVV10", "program": "our DFT code", "energy_above_hull_meV_per_atom": 62, "magnetic_order": "none"}, "notes_on_the_results": {"notes": ["The remaining notes are on the crystal's structure and ground state.", "The ground state's bands, in r²SCAN+rVV10, touch or overlap only slightly, and that functional can close a real gap."]}, "run_times": {"this_property": ["Our DFT code, r²SCAN+rVV10 single point with Bader charges (10 atoms, 400 k-points): 25 s on 16 vCPUs (AMD EPYC)."]}}